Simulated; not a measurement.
{"formula": "ZnC2O4·2H2O", "space_group": "C2/c", "property": "band gap", "method": {"name": "HSE06, without phonons or spin–orbit coupling, but for the values that name the coupling", "program": "dft"}, "notes": ["Coordinates of k are in the reciprocal axes of the conventional cell."], "caution": "The crystal's structure or ground state is in some doubt; see the notes after the results.", "values": {"band_gap_eV": 5.06, "gap_type": "indirect", "valence_top_at": "zone-boundary point k = (1, 0, 0)", "conduction_bottom_at": "Γ", "least_direct_gap_eV": 5.1, "least_direct_gap_at": "Γ", "band_gap_with_spin_orbit_eV": 5.06}, "structure": {"cell": {"a": 11.032, "b": 5.413, "c": 9.4, "beta": 124.39}, "sites": [["Zn", "4e", 0, 0.0595, 0.25], ["H", "8f", 0.1687, 0.1533, 0.1446], ["H", "8f", 0.2309, 0.378, 0.6525], ["C", "8f", 0.0511, 0.4388, 0.8502], ["O", "8f", 0.0886, 0.2325, 0.9233], ["O", "8f", 0.0884, 0.3548, 0.4242], ["O", "8f", 0.1854, 0.052, 0.2404]], "relaxed_in": "r²SCAN+rVV10", "starting_structure": "a measured one from the Crystallography Open Database"}, "ground_state": {"method": "r²SCAN+rVV10", "program": "dft", "energy_above_hull_meV_per_atom": 36, "band_gap_eV": 3.51, "magnetic_order": "none"}, "notes_on_the_results": {"notes": ["Spin–orbit coupling doesn't change the gap in r²SCAN on this structure, and so is taken not to change HSE06's.", "The remaining notes are on the crystal's structure and ground state.", "Its volume ends 7% smaller and its cell's a ends 6% shorter than in the measured structure from which it began. The calculation leaves out thermal and zero-point expansion."], "on_the_method": {"known_error": "In our tests on crystals other than halides to which it gave 4 to 6 eV, HSE06 missed 14 measured band gaps by 0.4 eV on average, nearly always too narrow, and 28 edges of absorption by as much, either way."}}, "run_times": {"this_property": ["HSE06 single point with band energies (26 atoms, 24 k-points, bands at 3 k-points): 22 s on 16 vCPUs (AMD EPYC).", "r²SCAN single point (26 atoms, 48 k-points): 14 s on 4 vCPUs (AMD EPYC).", "r²SCAN single point (26 atoms, 196 k-points): 7 s on 16 vCPUs (AMD EPYC).", "r²SCAN single point with band energies (26 atoms, 48 k-points, bands at 88 k-points): 10 s on 16 vCPUs (AMD EPYC).", "r²SCAN single point with band energies (26 atoms, 48 k-points, bands at 15 k-points): 15 s on 4 vCPUs (AMD EPYC).", "r²SCAN+SOC single point with band energies (26 atoms, 48 k-points, with a search for the band edges over many further k-points): 15 s on 16 vCPUs (AMD EPYC).", "Together these used 16 vCPU-minutes.", "Of these, the runs added for a study of the band edges with spin–orbit coupling (methods run: r²SCAN, r²SCAN+SOC) used 10 vCPU-minutes.", "A calculation may also rest on runs that weren't added for it."]}}